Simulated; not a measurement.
{"formula": "Pb3(PO4)2", "space_group": "R-3m", "property": "effective masses", "method": {"name": "r²SCAN+rVV10 without spin–orbit coupling or phonons, as the bare bands' conductivity masses, averaged over each edge's carriers at 300 K", "program": "The DFT code and BoltzTraP2 26.3.1", "known_error": "Without spin–orbit coupling, masses in compounds of Tl, Pb, Bi, Po or At can be far off, and in our tests on two lead chalcogenides were about four times the measured ones or more."}, "notes": ["A carrier's mass is the harmonic mean over directions.", "The distance to the next band is the least at one k-point, among the states within 0.1 eV of the edge.", "Spin–orbit coupling on its heavy atoms can change the masses markedly.", "Coordinates of k are in the reciprocal axes of the conventional cell.", "The remaining notes are on the crystal's structure and ground state.", "The gap in r²SCAN+rVV10 is typically 20 to 30% too narrow, by our tests.", "With spin–orbit coupling a gap in r²SCAN+rVV10 is usually too narrow, so it needn't be nearer the real one than the gap without."], "caution": "The crystal's structure or ground state is in some doubt; see the notes after the results.", "values": {"electron_mass_mₑ": 0.61, "electron_masses_by_direction_mₑ": {"in the ab plane": 0.55, "along c": 0.8}, "electron_density_of_states_mass_mₑ": 2.0, "effective_density_of_conduction_states_at_300_K_per_cm3": 7e+19, "conduction_bottom_at": "near k = (0, 0.41, 0.24)", "distance_to_the_next_conduction_band_eV": 0.89, "hole_mass_mₑ": 1.8, "hole_masses_by_direction_mₑ": {"in the ab plane": 1.8, "along c": 1.8}, "hole_density_of_states_mass_mₑ": 7.4, "effective_density_of_valence_states_at_300_K_per_cm3": 5.1e+20, "valence_top_at": "near k = (0.17, 0.42, 1)", "distance_to_the_next_valence_band_eV": 0.65}, "structure": {"cell": {"a": 5.454, "c": 20.163}, "sites": [["Pb", "3a", 0, 0, 0], ["Pb", "6c", 0, 0, 0.2111], ["P", "6c", 0, 0, 0.4042], ["O", "6c", 0, 0, 0.3279], ["O", "18h", 0.1542, 0.8458, 0.5698]], "relaxed_in": "r²SCAN+rVV10", "starting_structure": "a calculated one from the Materials Project"}, "ground_state": {"method": "r²SCAN+rVV10", "program": "dft", "energy_above_hull_meV_per_atom": 5, "magnetic_order": "none"}, "notes_on_the_results": {"notes": ["The remaining notes are on the crystal's structure and ground state.", "The crystal's relaxation began in space group C2/m with 13 atoms in the primitive cell, and ended within 0.03 Å of the higher symmetry of space group R-3m.", "The crystal lies 5 meV per atom above another structure of this formula, a measured one (COD 2102242) in space group C2/c."]}, "run_times": {"this_property": ["r²SCAN+rVV10 single point with band energies, 5 runs (13 atoms, 60 k-points): from 7 s (bands at 93 k-points) to 13 s (bands at 254 k-points) on 16 vCPUs (AMD EPYC), summing to 56 s.", "r²SCAN+rVV10 single point with band energies (13 atoms, 60 k-points, bands at 2 k-points): 8 s on 4 vCPUs (Intel Xeon).", "BoltzTraP2, band interpolation and Boltzmann transport (13 atoms, 2 bands, 595 irreducible k-points): 8 s on 4 vCPUs (AMD EPYC).", "Together these used 16 vCPU-minutes."]}}